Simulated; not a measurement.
{"series": "Ions by the loss of Br from TaOBrₙ, in the gas", "what_changes": "the number of Br ligands, n", "about": "These values are gathered from the members' own records, and the series may have further members that aren't given here. A pair of members is compared in the methods that have both. The methods disagree on it if two put it in opposite orders, each by more than any stated margin, and it's otherwise too close to tell if one is within that margin. Signs are counted likewise. A percentage is null where the mean size is within the margin. Agreement between methods doesn't show that they're right.", "quantities": [{"quantity": "the threshold at 0 K of dissociative attachment, with the electron on what is lost, in eV", "methods_and_checks": ["A threshold is the least energy that an electron has to bring for the parts at rest, with no barrier or resonance calculated, and a negative one means that the step gives out energy. Single points in PySCF, in a triple-zeta basis with diffuse functions (quadruple zeta for CCSD(T)), on ωB97X-D3(BJ) structures, with a shared spin–orbit shift and, unless the value is vertical, zero-point energy. A member may never have been made. Each ion has the lowest form that any start reached. Other isomers weren't searched for, and may lie lower. Thresholds of attachment aren't checked against measurements."], "members": [{"member": "e⁻ + TaOBr → TaO + Br⁻", "note": "The methods disagree on the spin of TaOBr: the singlet is lower in ωB97M-V, by up to 0.04 eV. The relaxed TaOBr is taken as the triplet in every method.", "ωB97M-V": 0.3, "PBE0-D3(BJ)": 0.65, "r²SCAN-D4": 0.71, "B2GP-PLYP-D3(BJ)": 0.48, "CCSD(T)": 0.26}, {"member": "e⁻ + TaOBr2 → TaOBr + Br⁻", "note": "The methods disagree on the spin of TaOBr: the singlet is lower in ωB97M-V, by up to 0.04 eV. The relaxed TaOBr is taken as the triplet in every method.", "ωB97M-V": 1.3, "PBE0-D3(BJ)": 1.28, "r²SCAN-D4": 1.33, "B2GP-PLYP-D3(BJ)": 1.43, "CCSD(T)": 1.33}], "agreement": {"margin": 0.05, "all methods": {"on_each_member's_sign": {"agree": 2, "disagree": 0}, "on_each_pair's_order": {"agree": 1, "disagree": 0}}, "PBE0-D3(BJ) against ωB97M-V": {"on_each_member's_sign": {"agree": 2, "disagree": 0}, "on_each_pair's_order": {"agree": 1, "disagree": 0}, "mean_difference": 0.165, "mean_absolute_difference_as_percent_of_the_mean_size": 23.1, "mean_absolute_difference_in_changes_between_members_as_percent_of_their_mean_size": 37.0}, "r²SCAN-D4 against ωB97M-V": {"on_each_member's_sign": {"agree": 2, "disagree": 0}, "on_each_pair's_order": {"agree": 1, "disagree": 0}, "mean_difference": 0.22, "mean_absolute_difference_as_percent_of_the_mean_size": 27.5, "mean_absolute_difference_in_changes_between_members_as_percent_of_their_mean_size": 38.0}, "B2GP-PLYP-D3(BJ) against ωB97M-V": {"on_each_member's_sign": {"agree": 2, "disagree": 0}, "on_each_pair's_order": {"agree": 1, "disagree": 0}, "mean_difference": 0.155, "mean_absolute_difference_as_percent_of_the_mean_size": 19.4, "mean_absolute_difference_in_changes_between_members_as_percent_of_their_mean_size": 5.0}, "CCSD(T) against ωB97M-V": {"on_each_member's_sign": {"agree": 2, "disagree": 0}, "on_each_pair's_order": {"agree": 1, "disagree": 0}, "mean_difference": -0.005, "mean_absolute_difference_as_percent_of_the_mean_size": 4.4, "mean_absolute_difference_in_changes_between_members_as_percent_of_their_mean_size": 7.0}}}, {"quantity": "the threshold at 0 K of dissociative ionisation, in eV", "methods_and_checks": ["A threshold is the least energy that an electron has to bring for the parts at rest, with no barrier or resonance calculated, and a negative one means that the step gives out energy. Single points in PySCF, in a triple-zeta basis with diffuse functions (quadruple zeta for CCSD(T)), on ωB97X-D3(BJ) structures, with a shared spin–orbit shift and, unless the value is vertical, zero-point energy. A member may never have been made. Each ion has the lowest form that any start reached. Other isomers weren't searched for, and may lie lower. The check that follows covers only the members that are marked as within it. On 16 measured thresholds of dissociative ionisation (of halomethanes, three hydrides and three carbonyls), ωB97M-V is off by a mean of 0.25 eV (2.1%), which passes the limit of 3% that was set beforehand, as do its trends."], "members": [{"member": "e⁻ + TaOBr → TaO⁺ + Br + 2 e⁻", "note": "The methods disagree on the spin of TaOBr: the singlet is lower in ωB97M-V, by up to 0.04 eV. The relaxed TaOBr is taken as the triplet in every method.", "ωB97M-V": 11.61, "PBE0-D3(BJ)": 11.7, "r²SCAN-D4": 11.81, "B2GP-PLYP-D3(BJ)": 11.61, "CCSD(T)": 11.51}, {"member": "e⁻ + TaOBr2 → TaOBr⁺ + Br + 2 e⁻", "ωB97M-V": 12.39, "PBE0-D3(BJ)": 12.39, "r²SCAN-D4": 12.48, "B2GP-PLYP-D3(BJ)": 12.39, "CCSD(T)": 12.38}], "agreement": {"margin": 0.05, "all methods": {"on_each_member's_sign": {"agree": 2, "disagree": 0}, "on_each_pair's_order": {"agree": 1, "disagree": 0}}, "PBE0-D3(BJ) against ωB97M-V": {"on_each_member's_sign": {"agree": 2, "disagree": 0}, "on_each_pair's_order": {"agree": 1, "disagree": 0}, "mean_difference": 0.045, "mean_absolute_difference_as_percent_of_the_mean_size": 0.4, "mean_absolute_difference_in_changes_between_members_as_percent_of_their_mean_size": 11.5}, "r²SCAN-D4 against ωB97M-V": {"on_each_member's_sign": {"agree": 2, "disagree": 0}, "on_each_pair's_order": {"agree": 1, "disagree": 0}, "mean_difference": 0.145, "mean_absolute_difference_as_percent_of_the_mean_size": 1.2, "mean_absolute_difference_in_changes_between_members_as_percent_of_their_mean_size": 14.1}, "B2GP-PLYP-D3(BJ) against ωB97M-V": {"on_each_member's_sign": {"agree": 2, "disagree": 0}, "on_each_pair's_order": {"agree": 1, "disagree": 0}, "mean_difference": 0.0, "mean_absolute_difference_as_percent_of_the_mean_size": 0.0, "mean_absolute_difference_in_changes_between_members_as_percent_of_their_mean_size": 0.0}, "CCSD(T) against ωB97M-V": {"on_each_member's_sign": {"agree": 2, "disagree": 0}, "on_each_pair's_order": {"agree": 1, "disagree": 0}, "mean_difference": -0.055, "mean_absolute_difference_as_percent_of_the_mean_size": 0.5, "mean_absolute_difference_in_changes_between_members_as_percent_of_their_mean_size": 11.5}}}, {"quantity": "the threshold at 0 K of dissociative attachment, with the electron on what remains, in eV", "methods_and_checks": ["A threshold is the least energy that an electron has to bring for the parts at rest, with no barrier or resonance calculated, and a negative one means that the step gives out energy. Single points in PySCF, in a triple-zeta basis with diffuse functions (quadruple zeta for CCSD(T)), on ωB97X-D3(BJ) structures, with a shared spin–orbit shift and, unless the value is vertical, zero-point energy. A member may never have been made. Each ion has the lowest form that any start reached. Other isomers weren't searched for, and may lie lower. Thresholds of attachment aren't checked against measurements."], "members": [{"member": "e⁻ + TaOBr → TaO⁻ + Br", "note": "The methods disagree on the spin of TaOBr: the singlet is lower in ωB97M-V, by up to 0.04 eV. The relaxed TaOBr is taken as the triplet in every method. Its own record has more doubts.", "ωB97M-V": 2.74, "PBE0-D3(BJ)": 2.95, "r²SCAN-D4": 3.16, "B2GP-PLYP-D3(BJ)": 3.05, "CCSD(T)": 2.66}, {"member": "e⁻ + TaOBr2 → TaOBr⁻ + Br", "note": "The spin–orbit shift, which is only rough for a transition metal's ions, is 0.32 eV for this value.", "ωB97M-V": 2.57, "PBE0-D3(BJ)": 2.8, "r²SCAN-D4": 2.88, "B2GP-PLYP-D3(BJ)": 2.81, "CCSD(T)": 2.58}], "agreement": {"margin": 0.05, "all methods": {"on_each_member's_sign": {"agree": 2, "disagree": 0}, "on_each_pair's_order": {"agree": 1, "disagree": 0}}, "PBE0-D3(BJ) against ωB97M-V": {"on_each_member's_sign": {"agree": 2, "disagree": 0}, "on_each_pair's_order": {"agree": 1, "disagree": 0}, "mean_difference": 0.22, "mean_absolute_difference_as_percent_of_the_mean_size": 8.3, "mean_absolute_difference_in_changes_between_members_as_percent_of_their_mean_size": 11.8}, "r²SCAN-D4 against ωB97M-V": {"on_each_member's_sign": {"agree": 2, "disagree": 0}, "on_each_pair's_order": {"agree": 1, "disagree": 0}, "mean_difference": 0.365, "mean_absolute_difference_as_percent_of_the_mean_size": 13.7, "mean_absolute_difference_in_changes_between_members_as_percent_of_their_mean_size": 64.7}, "B2GP-PLYP-D3(BJ) against ωB97M-V": {"on_each_member's_sign": {"agree": 2, "disagree": 0}, "on_each_pair's_order": {"agree": 1, "disagree": 0}, "mean_difference": 0.275, "mean_absolute_difference_as_percent_of_the_mean_size": 10.4, "mean_absolute_difference_in_changes_between_members_as_percent_of_their_mean_size": 41.2}, "CCSD(T) against ωB97M-V": {"on_each_member's_sign": {"agree": 2, "disagree": 0}, "on_each_pair's_order": {"agree": 1, "disagree": 0}, "mean_difference": -0.035, "mean_absolute_difference_as_percent_of_the_mean_size": 1.7, "mean_absolute_difference_in_changes_between_members_as_percent_of_their_mean_size": 52.9}}}]}